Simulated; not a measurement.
{"formula": "Ta4Zn3", "space_group": "P6/mmm", "property": "surface energy and work function", "of": {"face": "(1 0 -1 1)", "termination": "half a plane of Zn, with Ta at 0.79 Å beneath it as cut"}, "method": {"name": "r²SCAN on a slab", "program": "dft", "known_error": "In our r²SCAN tests, work functions were 0.2 eV too low on average and up to 0.7 (37 faces of 16 crystals), and five elements' mean surface energies within 21% of measurement; compounds' are untested."}, "notes": ["The surface stress is rough: in our test on one face of a metal, it went from 0.8 to 1.9 N/m with the mesh and the thickness.", "The cut leaves half of one plane on each side, and a face that ends in a whole plane can have very different values.", "The cut breaks 29.7 Ta–Zn (2.84 to 2.93 Å), 23.8 Ta–Ta (2.44 to 3.14 Å) and 5.9 Zn–Zn (2.51 Å) bonds per nm², for the two new faces together.", "The slab is bare and stoichiometric. A learned potential (PET-OMat) chose its cut and starting positions, from which r²SCAN relaxed it. A reconstruction may have been missed, and no other thickness was tried.", "The values leave out spin–orbit coupling."], "values": {"surface_energy_J_per_m2": 2.63, "work_function_eV": 4.08, "tensile_surface_stress_averaged_over_directions_N_per_m": 2.7, "outer_atoms_move_out_from_slab_middle_A": {"Zn": -0.14}}, "structure": {"cell": {"a": 5.019, "c": 5.1}, "sites": [["Ta", "2c", "1/3", "2/3", 0], ["Ta", "2e", 0, 0, 0.2392], ["Zn", "3g", 0.5, 0, 0.5]], "relaxed_in": "r²SCAN", "starting_structure": "a calculated one, made by putting other elements into a structure from the Materials Project or the Crystallography Open Database and relaxing it with the learned potential PET-OMat", "slab": {"atoms": 56, "thickness_A": 13.2, "surface_cell": {"a": 5.02, "b": 13.4, "gamma": 90.0}}}, "ground_state": {"method": "r²SCAN", "program": "dft", "energy_above_hull_meV_per_atom": 0, "magnetic_order": "none"}, "notes_on_the_results": {"notes": ["Another cut of this face gives 2.63 J/m², as the mean of its two sides."]}, "run_times": {"this_property": ["The learned potential PET-OMat, first guess at the structure, which DFT may not use (7 atoms): 11 s on 4 vCPUs (AMD EPYC).", "The learned potential PET-OMat, screening and relaxations of candidate slabs, 3 runs (at most 112 atoms): from 28 s (1 face) to 3.9 min (12 faces) on 16 vCPUs, summing to 5.1 min.", "r²SCAN relaxation in a fixed cell, 5 runs (cell with vacuum): from 25 s (21 atoms, 64 k-points, 6 steps) to 1.9 min (56 atoms, 24 k-points, 6 steps) on 16 vCPUs (Intel Xeon), summing to 7.1 min.", "r²SCAN single point, 4 runs: from 16 s (7 atoms, 1,573 k-points) to 4.0 min (7 atoms, 2,420 k-points) on 4 vCPUs (Intel Xeon), summing to 7.2 min.", "r²SCAN single point, 6 runs: from 38 s (14 atoms, 960 k-points) to 1.7 min (56 atoms, 64 k-points, cell with vacuum) on 16 vCPUs (Intel Xeon), summing to 7.0 min.", "Together these used 5.6 vCPU-hours.", "These runs were for 5 cuts of its faces together."]}}